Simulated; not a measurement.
{"series": "Films of Ni2HfAl (Heusler) with diffuse faces", "what_changes": "the face and the current's direction", "about": "These values are gathered from the members' own records, and the series may have further members that aren't given here. A pair of members is compared in the methods that have both. The methods disagree on it if two put it in opposite orders, each by more than any stated margin, and it's otherwise too close to tell if one is within that margin. Signs are counted likewise. A percentage is null where the mean size is within the margin. Agreement between methods doesn't show that they're right.", "quantities": [{"quantity": "the resistivity at 10 nm and 295 K, in µΩ cm", "methods_and_checks": ["Plane-wave PAW DFT, on perfect crystals, each at its functional's own 0 K lattice. Each film or square line is a flawless single crystal at 295 K, with the bulk's bands, and with walls that are assumed to scatter every electron diffusely. Grain boundaries, liners, surface states and confinement are left out, so the narrowest widths only show that model's limit. It's solved in the relaxation-time approximation, in which each state takes the transport time of the nearest patch of the Fermi surface in the bulk's full Boltzmann solution for scattering by phonons. A mean is over 192 evenly spread orientations, as for long grains in series. This model passed its lab check on elemental metals' films. With diffuse faces the main method differed from 16 measured rises in resistivity of thin single-crystal films, of 6 elemental metals and nearly all from one laboratory, by 39% on average (12 too low), where our limit for passing is 50%, and gave about half of the one magnet's. It differed from 12 less certain values by a factor of 1.5 on average. An earlier study of this model missed a stricter limit on more films. Lines are unchecked. No compound has a firm check. The indices count a conventional cell whose a, b and c are 6.04, 6.04 and 6.04 Å."], "members": [{"member": "(001), with the current along [110]", "r²SCAN": 40.9, "PBEsol": 37.9, "RPBE": 38.5, "r²SCAN with spin–orbit coupling": 41.6}, {"member": "(001), with the current at right angles to [110]", "r²SCAN": 40.9, "PBEsol": 37.9, "RPBE": 38.5, "r²SCAN with spin–orbit coupling": 41.6}, {"member": "(110), with the current along [1-10]", "r²SCAN": 45.8, "PBEsol": 43.0, "RPBE": 43.7, "r²SCAN with spin–orbit coupling": 46.9}, {"member": "(110), with the current at right angles to [1-10]", "r²SCAN": 41.1, "PBEsol": 38.1, "RPBE": 38.7, "r²SCAN with spin–orbit coupling": 41.9}, {"member": "(111), with the current along [10-1]", "r²SCAN": 44.6, "PBEsol": 41.8, "RPBE": 42.5, "r²SCAN with spin–orbit coupling": 45.6}, {"member": "(111), with the current at right angles to [10-1]", "r²SCAN": 44.6, "PBEsol": 41.8, "RPBE": 42.5, "r²SCAN with spin–orbit coupling": 45.6}], "agreement": {"margin": 0.4, "all methods": {"on_each_member's_sign": {"agree": 6, "disagree": 0}, "on_each_pair's_order": {"agree": 11, "disagree": 0, "too_close_to_tell": 4}}, "PBEsol against r²SCAN": {"on_each_member's_sign": {"agree": 6, "disagree": 0}, "on_each_pair's_order": {"agree": 11, "disagree": 0, "too_close_to_tell": 4}, "mean_difference": -2.9, "mean_absolute_difference_as_percent_of_the_mean_size": 6.7, "mean_absolute_difference_in_changes_between_members_as_percent_of_their_mean_size": 4.6}, "RPBE against r²SCAN": {"on_each_member's_sign": {"agree": 6, "disagree": 0}, "on_each_pair's_order": {"agree": 11, "disagree": 0, "too_close_to_tell": 4}, "mean_difference": -2.25, "mean_absolute_difference_as_percent_of_the_mean_size": 5.2, "mean_absolute_difference_in_changes_between_members_as_percent_of_their_mean_size": 6.9}, "r²SCAN with spin–orbit coupling against r²SCAN": {"on_each_member's_sign": {"agree": 6, "disagree": 0}, "on_each_pair's_order": {"agree": 11, "disagree": 0, "too_close_to_tell": 4}, "mean_difference": 0.883, "mean_absolute_difference_as_percent_of_the_mean_size": 2.1, "mean_absolute_difference_in_changes_between_members_as_percent_of_their_mean_size": 7.9}}}]}